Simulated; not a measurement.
{"step": "SiH4* → SiH3* + H*", "covered_by": "CO*, 4 in the cell, or 3.4 a nm²", "face": "CoSi(100)", "about": "Part of a network of reactions for the thermal atomic layer deposition of CoSi on itself. The slab was cut from the crystal at rev-vdW-DF2's lattice (a = 4.419 Å), and is 7.5 Å thick, with its lowest 50% of atoms held and Co and Si outermost. In rev-vdW-DF2 it had the lowest surface energy, by only 1 to 3%, of 29 endings of 6 low-index faces that aren't polar, each in its smallest cell, at chemical potentials midway between those of the film's equilibria with its two neighbouring solids. In rev-vdW-DF2's tests of this slab with Cl, CO and an adatom, a finer k-mesh than the energies' moved an energy of adsorption by up to 0.008 eV (0.5%), a wider cell (where the site was the same) by 0.005 eV (0.3%), and more held layers by 0.01 eV (0.7%), where the percentages are of those energies' mean size. The clean slab has no moment in rev-vdW-DF2, but r²SCAN+rVV10 has a magnetic state that is 20 meV an atom lower, which isn't used.", "method": "Plane-wave PAW DFT in our DFT code. rev-vdW-DF2 made the structures and vibrations, from starts that learned potentials proposed, and r²SCAN+rVV10, optB88-vdW and RPBE are single points on those structures. optB88-vdW is close kin to rev-vdW-DF2, so their agreement shows little. RPBE has no dispersion, so it binds large fragments too weakly, to the slab and to each other. A star marks what is adsorbed. Energies are electronic, with no zero-point energy unless they say so. PET-MAD ran with D3 dispersion. The slab is Co48Si48, with its lowest 48 atoms held, in a cell of 1.17 nm² by 22.5 Å, with a dipole correction. Its k-mesh is 2×2 shifted for structures and 3×3 for energies, which are extrapolated from a Gaussian smearing of 0.2 eV. Each energy had a search for lower electronic states. rev-vdW-DF2's also tested for a magnet, and the other methods have spin only where it found one. In a bond or a structure the slab's atoms are marked (s) and the layer's (l), and z is from the slab's highest atom under the layer alone. Atoms count as bonded within 1.22 times the sum of their covalent radii plus 0.1 Å, and hollows of different stacking aren't told apart. Wavenumbers are with the slab held still, so by the reduced mass the stretch of a bond to one of its atoms is too low, by up to about half where that atom is much the lighter. The layer is held still too, so the stretch of a heavy atom's bond to one of its light atoms can be several times too low. The layer's copies are spectators, and whatever the equation names is added to them. Every structure has that same count, which stay whole on the slab but are arranged anew, and its energy is taken against the layer alone, as its own search arranged it, which needn't be the lowest way. What is added can squeeze the spectators into the rest of a small cell, which can cost more than on a wide face at this coverage. Only a metal atom that is added, bare or in a complex, may bond to spectators, and not if one of its ligands is their like. Any other bond to one counts as another species, and so as another step. Whether such a layer would form, or last at a process's temperature, isn't tested here. Each reactant and product is at its lowest found, in a cell of its own with the whole layer. But SiH4* was sought by landing the free molecule, so a lower form may lie behind a barrier. A path may pass through such a form, and the values still count from the given one.", "the_layer_alone_in_rev-vdW-DF2": {"copies_by_their_bonds": {"C to 1 Co": 4}}, "search": "The learned potential PET-MAD began 18 scans and 40 guesses with the bonds half made, tried tops in 96 further arrangements of the spectators, and refined the lowest. DFT tried 3 of its lowest paths, and a lower one may exist. Moves between sites, of the spectators too, are taken to be faster than the step.", "known_errors": ["Against 15 barriers of small molecules on Ru, Rh, Ir and NiAl, derived from measurements (three are those of functionals that match molecular beams, one of them RPBE), the mean absolute error was 0.41 eV (46% of the mean size) in rev-vdW-DF2, 0.50 (55%) in r²SCAN+rVV10, 0.35 (39%) in optB88-vdW and 0.16 (18%) in RPBE. On average rev-vdW-DF2 put the 7 from the gas 0.56 eV (77%) too low, the 5 splittings on the surface 0.29 eV (31%) too low and the 3 recombinations 0.28 eV (22%) too high. In rev-vdW-DF2, 29 differences between them of over 0.2 eV (0.87 on average) were 58% off, and 86% had the right sign. So rev-vdW-DF2 missed our pass mark (0.2 eV and 25%, with differences under 50% off and 85% right in sign). RPBE met it. Trends between faces are barely tested. No measured case had a halogen, a precursor or a large ligand, or was on Mo or a silicide.", "That check is of clean faces. Among spectators only two values were checked, water's binding among O on Ru and CO's barrier to burning among O on Rh (with 0.44 of a layer, against the measured 0.5), and the mean absolute error was 0.18 eV (20% of the mean size) in rev-vdW-DF2, 0.33 (37%) in r²SCAN+rVV10, 0.18 (21%) in optB88-vdW and 0.27 (30%) in RPBE. These are too few for a pass.", "A lower arrangement may exist. A fragment that is no step's reactant has seldom had such a start.", "Of 161 random states and tops on covered faces, a search twice as long from another seed found one lower by over 0.1 eV for 29 (18%), by 1.12 eV at most, and only a higher one for 25. It found one for 1 of the 2 that had none.", "In 14 random cases with no spin in the narrower cells, VASP's r²SCAN+rVV10 gave the saddles' heights over their two ends within 0.008 eV of this program's on average (1.0% of their mean size), and 0.04 eV at worst."], "outcome": "The top is a saddle that was converged on DFT's forces, with a negative curvature along its mode. DFT relaxations from its two sides gave the structures before and after it. Those could stop at 0.05 eV/Å, so either may be a shelf and no true minimum.", "top_above_the_reactants_eV": {"covered": {"rev-vdW-DF2": 0.22, "r²SCAN+rVV10": 0.26, "optB88-vdW": 0.25, "RPBE": 0.23, "range": "0.04 eV, 17% of their mean size (0.04 eV without RPBE)"}}, "top_above_the_free_molecule_eV": {"covered": {"rev-vdW-DF2": -1.02, "r²SCAN+rVV10": -1.24, "optB88-vdW": -0.89, "RPBE": -0.38, "range": "0.86 eV, 97% of their mean size (0.35 eV without RPBE)", "signs": "agree"}, "clean": {"rev-vdW-DF2": -0.98, "r²SCAN+rVV10": -1.15, "optB88-vdW": -0.89, "RPBE": -0.4}}, "top_above_the_products_eV": {"covered": {"rev-vdW-DF2": 0.51, "r²SCAN+rVV10": 0.58, "optB88-vdW": 0.45, "RPBE": 0.42, "range": "0.16 eV, 33% of their mean size (0.13 eV without RPBE)"}, "clean": {"rev-vdW-DF2": 0.45, "r²SCAN+rVV10": 0.59, "optB88-vdW": 0.33, "RPBE": 0.37}}, "reaction_energy_eV": {"covered": {"rev-vdW-DF2": -0.3, "r²SCAN+rVV10": -0.31, "optB88-vdW": -0.21, "RPBE": -0.19, "range": "0.12 eV, 48% of their mean size (0.10 eV without RPBE)", "signs": "agree"}}, "rise_of_the_top_from_the_clean_face_eV": {"rev-vdW-DF2": -0.04, "r²SCAN+rVV10": -0.09, "optB88-vdW": 0.0, "RPBE": 0.02, "range": "0.11 eV, of values near zero (0.09 eV without RPBE)", "signs": "too near zero to tell"}, "entrance": "PET-MAD pressed the molecule through the layer onto the slab and lifted it off in several ways, and DFT relaxed only the highest point of the lowest one or two, with the height of its centre held and springs that keep its bonds from stretching far, which can raise it. A point whose layer then moved by over 0.8 Å is passed over, so the easiest way in may be lower. It lay 3.9 Å from the slab, and at -0.12 eV against the free molecule in rev-vdW-DF2. So no clear barrier over the gas was seen, but the potential may hide one further in.", "rates": {"about": "By transition-state theory, at kT/h over the highest in free energy of the top and the two sides, with no tunnelling, diffusion or count of equivalent paths. Where two fragments meet, a constant is per site, and is to be multiplied by both coverages. The adsorbate's atoms vibrate harmonically on a rigid slab, with imaginary modes and those under 50 cm⁻¹ raised to that, which understates the entropy of what is loosely bound. They leave out the layer's own vibrations and the entropy of its arrangements.", "°C": [200, 300, 400], "forward": {"rev-vdW-DF2_zero_point_change_to_the_top_eV": -0.08, "rev-vdW-DF2_prefactor_over_the_top_at_300_°C_per_s": "1.4e+13", "log10_rate_constant_per_s": {"rev-vdW-DF2": [11.6, 11.9, 12.2], "r²SCAN+rVV10": [11.1, 11.5, 11.8], "optB88-vdW": [11.3, 11.7, 11.9], "RPBE": [11.5, 11.9, 12.1], "range": [0.5, 0.4, 0.4], "range_without_RPBE": [0.5, 0.4, 0.4]}}, "backward": {"rev-vdW-DF2_zero_point_change_to_the_top_eV": -0.05, "rev-vdW-DF2_prefactor_over_the_top_at_300_°C_per_s": "2.1e+13", "log10_rate_constant_per_s": {"rev-vdW-DF2": [8.3, 9.3, 9.9], "r²SCAN+rVV10": [7.6, 8.7, 9.4], "optB88-vdW": [8.9, 9.8, 10.4], "RPBE": [9.3, 10.1, 10.6], "range": [1.7, 1.4, 1.2], "range_without_RPBE": [1.3, 1.1, 1.0]}}, "from_the_gas": {"about": "Of an ideal gas that is trapped at every collision, and then either leaves or takes this step, on 15 sites a nm². It assumes a free way to where the path begins, which may be a ready hole in the layer, so the real chance may be orders of magnitude lower.", "collisions_per_site_and_s_at_10_Pa": [14000.0, 13000.0, 12000.0], "log10_chance_per_collision_if_the_way_in_is_free": {"rev-vdW-DF2": [0.0, 0.0, 0.0], "r²SCAN+rVV10": [0.0, 0.0, 0.0], "optB88-vdW": [0.0, 0.0, 0.0], "RPBE": [0.0, -0.1, -0.1], "range": [0.0, 0.1, 0.1], "range_without_RPBE": [0.0, 0.0, 0.0]}}}, "in_rev-vdW-DF2": {"apart": {"SiH4*": "Si to 1 Co and 1 Si; H to 1 Co; H to 1 Si", "H*": "H to 1 Co and 1 Si", "SiH3*": "Si to 2 Co and 2 Si; H to 1 Co"}, "along_the_path": {"before": {"eV_against_the_top_on_the_structures_mesh": -0.15, "parting_Si1–H5_Å": 1.81, "bonded": "Si to 1 Co and 1 Si; H to 1 Si; H to 1 Co"}, "top": {"eV_against_the_top_on_the_structures_mesh": 0.0, "parting_Si1–H5_Å": 2.5, "bonded": "Si to 1 Co and 1 Si; H to 1 Si; H to 1 Co"}, "after": {"eV_against_the_top_on_the_structures_mesh": -0.01, "parting_Si1–H5_Å": 2.74, "bonded": "Si to 1 Co and 1 Si; H to 1 Si; H to 2 Co"}}, "at_the_top": {"bonds_to_the_slab_Å": {"Si1–Co(s)": [2.21], "Si1–Si(s)": [2.57], "H4–Si(s)": [1.77], "H5–Co(s)": [1.54]}, "own_bonds_Å": {"Si1–H2": 1.5, "Si1–H3": 1.5, "Si1–H4": 1.65}, "bader_charge_e": -0.2, "bader_charges_e": {"Si1": 1.9, "H2": -0.62, "H3": -0.63, "H4": -0.68, "H5": -0.17}, "work_function_eV": {"the_layer_alone": 5.53, "with_it": 5.38}, "wavenumbers_cm-1": "389i 91 183 295 355 361 502 514 783 901 1119 1439 1706 2114 2136", "to_the_nearest_spectators_Å": ["H5–C(l) 3.69", "H5–C(l) 3.75", "H4–C(l) 3.91"], "structure_Å": "Si1 0.00 0.00 1.97; H2 -0.37 -1.12 2.90; H3 0.45 1.19 2.76; H4 -1.54 0.53 1.72; H5 2.15 -0.24 0.71; Si(s) -1.43 0.69 -0.04; Co(s) 0.81 -0.36 -0.06; C(l) 3.96 -3.28 1.75; C(l) 3.93 2.89 1.76; C(l) -5.38 -0.20 1.75"}}, "notes": ["On the clean face, the saddle's mode hardly changes the reacting Si–H distance, so it's mainly another motion, such as a turn, a slide or an approach to the slab."], "doubts": ["Some of these results are doubtful; see the notes after them."], "notes_on_the_results": {"doubts": ["On PET-MAD 13 of 56 starts of SiH4* broke up, so it may split where it reaches the slab, as most of those starts put it in a ready hole in the layer. Its state is only the lowest that stayed whole."]}, "run_times": ["a search for a fragment's layers with the learned potential PET-MAD (132 atoms): 5,881 s on 16 vCPUs (AMD EPYC).", "anneals by molecular dynamics, and relaxations with a learned potential, and not DFT (104 atoms): 109 s on one shared H100.", "relaxations with a learned potential, and not DFT (104 atoms): 1 s on one shared H100.", "rev-vdW-DF2 relaxation of a slab in our DFT code, 4 runs (104 atoms): 105 to 282 s each on 16 vCPUs (AMD EPYC).", "rev-vdW-DF2 single point on a slab in our DFT code, with a search for lower electronic states, 4 runs (104 to 109 atoms): 27 to 1,354 s each on 16 vCPUs (AMD EPYC, Intel Xeon).", "a search for a fragment's poses with the learned potential PET-MAD (101 atoms): 378 s on 16 vCPUs (AMD EPYC).", "a search for a step's saddles with the learned potential PET-MAD, 2 runs (101 to 109 atoms): 1,190 to 1,800 s each on 16 vCPUs (AMD EPYC).", "a search for a fragment's poses among spectators with the learned potential PET-MAD (109 atoms): 1,511 s on 16 vCPUs (Intel Xeon).", "rev-vdW-DF2 search for a saddle and its ends in our DFT code, with the learned potential PET-MAD choosing the steps (109 atoms): 475 s on 16 vCPUs (AMD EPYC).", "r²SCAN+rVV10 single point on a slab in our DFT code, with a search for lower electronic states, 2 runs (104 to 109 atoms): 168 to 224 s each on 16 vCPUs (AMD EPYC, Intel Xeon).", "optB88-vdW single point on a slab in our DFT code, with a search for lower electronic states, 2 runs (104 to 109 atoms): 56 to 94 s each on 16 vCPUs (AMD EPYC, Intel Xeon).", "RPBE single point on a slab in our DFT code, with a search for lower electronic states, 2 runs (104 to 109 atoms): 46 to 60 s each on 16 vCPUs (AMD EPYC).", "rev-vdW-DF2 force constants of an adsorbate by finite differences in our DFT code (109 atoms): 457 s on 16 vCPUs (AMD EPYC)."]}